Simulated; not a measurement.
{"formula": "Y2Pt7Ga12", "space_group": "P-6", "property": "electric field gradients and quadrupole couplings", "method": {"name": "r²SCAN", "program": "dft", "known_error": "These runs use's own PAW data, which differ from the ground state's."}, "notes": ["The gradients are for atoms at rest. Vzz is the tensor's principal value of largest size. A coupling is the size of eQVzz/h, for the isotope's tabulated quadrupole moment Q (Stone, IAEA, INDC(NDS)-0833, 2021). A site's number counts its element's sites in the structure's order.", "Spin–orbit coupling is left out, which can move the gradients at and beside Pt. In our tests it moved some heavy elements' by next to nothing, and Bi's in Bi₂Se₃ by over half."], "structure": {"cell": {"a": 9.969, "c": 4.123}, "sites": [["Y", "1a", 0, 0, 0], ["Y", "1d", "1/3", "2/3", 0.5], ["Pt", "1e", "2/3", "1/3", 0], ["Pt", "3j", 0.0343, 0.4583, 0], ["Pt", "3k", 0.2399, 0.2298, 0.5], ["Ga", "3j", 0.1431, 0.7509, 0], ["Ga", "3j", 0.3694, 0.1914, 0], ["Ga", "3k", 0.0216, 0.2827, 0.5], ["Ga", "3k", 0.5335, 0.4126, 0.5]], "relaxed_in": "r²SCAN", "starting_structure": "a calculated one from the Alexandria database"}, "values": {"sites": {"Y1": {"Vzz_1e21_V_per_m2": -4.92, "asymmetry": 0.0}, "Y2": {"Vzz_1e21_V_per_m2": -4.39, "asymmetry": 0.0}, "Pt1": {"Vzz_1e21_V_per_m2": -5.29, "asymmetry": 0.0, "Vzz_axis": "along c"}, "Pt2": {"Vzz_1e21_V_per_m2": 16.3, "asymmetry": 0.39, "Vzz_axis": "at right angles to c (towards a neighbouring Ga)"}, "Pt3": {"Vzz_1e21_V_per_m2": 23.9, "asymmetry": 0.01, "Vzz_axis": "at right angles to c"}, "Ga1": {"Vzz_1e21_V_per_m2": -0.59, "asymmetry": 0.56, "isotope": "69Ga", "quadrupole_coupling_size_MHz": 2.43, "highest_NQR_line_MHz": 1.28}, "Ga2": {"Vzz_1e21_V_per_m2": 6.75, "asymmetry": 0.34, "isotope": "69Ga", "quadrupole_coupling_size_MHz": 27.9, "highest_NQR_line_MHz": 14.2}, "Ga3": {"Vzz_1e21_V_per_m2": -4.87, "asymmetry": 0.23, "isotope": "69Ga", "quadrupole_coupling_size_MHz": 20.1, "highest_NQR_line_MHz": 10.2}, "Ga4": {"Vzz_1e21_V_per_m2": -4.23, "asymmetry": 0.72, "isotope": "69Ga", "quadrupole_coupling_size_MHz": 17.5, "highest_NQR_line_MHz": 9.47}}}, "ground_state": {"method": "r²SCAN", "program": "dft", "energy_above_hull_meV_per_atom": 33, "magnetic_order": "none"}, "notes_on_the_results": {"notes": ["By Löwdin's projections in the DFT code, Pt1's d orbitals hold 8.98 electrons, and dxy + dx²−y² − (dxz + dyz)/2 − dz² is −0.08, with z along the axis of Vzz; Pt2's d orbitals hold 8.99 electrons, and dxy + dx²−y² − (dxz + dyz)/2 − dz² is +0.01, with z along the axis of Vzz; Pt3's d orbitals hold 8.98 electrons, and dxy + dx²−y² − (dxz + dyz)/2 − dz² is −0.10, with z along the axis of Vzz. These counts move charge from anions to cations, so they compare only between sites with like neighbours, and to about 0.03 electron. A positive imbalance makes Vzz more positive, but uneven p orbitals, which aren't counted, often outweigh it.", "The gradient at Pt1, Pt2 and Pt3 is what is left of large parts that cancel.", "At Y1, Y2, Ga1, Ga2, Ga3 and Ga4, a coarser mesh of k-points may change the gradient by up to a quarter, or by 0.04 × 10²¹ V/m² where it is small.", "We haven't compared a gradient at Pt1, Pt2 and Pt3 with measurement, so the known error doesn't cover it."]}, "run_times": {"this_property": ["r²SCAN single point with electric field gradients (21 atoms, 784 k-points): 6.2 min on 4 vCPUs (Intel Xeon).", "r²SCAN single point with electric field gradients on a coarser k-mesh as a check (21 atoms, 300 k-points): 58 s on 4 vCPUs (Intel Xeon).", "r²SCAN single point (21 atoms, 300 k-points): 44 s on 16 vCPUs (Intel Xeon).", "Together these used 40 vCPU-minutes."]}}